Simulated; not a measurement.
{"formula": "Sc3Sn", "space_group": "Pmmn", "property": "electric field gradients and quadrupole couplings", "method": {"name": "r²SCAN", "program": "dft", "known_error": "In our tests on 74 crystals, none a known magnet or with a U, 83 quadrupole couplings lay typically 10% from the measured ones, but small ones can be far off, and in four salts with nearly degenerate d orbitals Fe's Mössbauer splittings were mostly 1.6 to 3 times too large."}, "notes": ["The gradients are for atoms at rest. Vzz is the tensor's principal value of largest size. A coupling is the size of eQVzz/h, for the isotope's tabulated quadrupole moment Q (Stone, IAEA, INDC(NDS)-0833, 2021). A site's number counts its element's sites in the structure's order.", "Spin–orbit coupling is left out, which can move the gradients at and beside Sn. In our tests it moved some heavy elements' by next to nothing, and Bi's in Bi₂Se₃ by over half.", "The gradients are those of the magnetic state, whose order, uneven filling of the orbitals or slight distortion can give a site a gradient or an asymmetry that the structure's symmetry forbids. Where it makes a site's atoms differ, the largest is given. An NQR line leaves out the hyperfine field of that order, which would split it.", "The remaining notes are on the crystal's structure and ground state.", "r²SCAN can give a metal moments that are too large, or that the real one lacks, and can choose the wrong order."], "caution": "Some of these results are doubtful; see the notes after them.", "structure": {"origin_choice": 2, "cell": {"a": 5.163, "b": 6.147, "c": 5.74}, "sites": [["Sc", "2a", 0.25, 0.25, 0.134], ["Sc", "4e", 0.25, 0.0038, 0.6458], ["Sn", "2b", 0.25, 0.75, 0.1608]], "relaxed_in": "r²SCAN", "starting_structure": "a calculated one from the Open Quantum Materials Database"}, "values": {"sites": {"Sc1": {"Vzz_1e21_V_per_m2": -2.19, "asymmetry": 0.49, "Vzz_axis": "along c", "isotope": "45Sc", "quadrupole_coupling_size_MHz": 11.6, "highest_NQR_line_MHz": 2.43}, "Sc2": {"Vzz_1e21_V_per_m2": 0.52, "asymmetry": 0.2, "Vzz_axis": "at 48° to its shortest bond (to Sc)", "isotope": "45Sc", "quadrupole_coupling_size_MHz": 2.78, "highest_NQR_line_MHz": 0.594}, "Sn": {"Vzz_1e21_V_per_m2": 4.59, "asymmetry": 0.59}}}, "ground_state": {"method": "r²SCAN", "program": "dft", "energy_above_hull_meV_per_atom": 23, "magnetic_order": "antiferromagnetic"}, "notes_on_the_results": {"notes": ["At Sn, a coarser mesh of k-points may change the gradient by up to a quarter, or by 0.04 × 10²¹ V/m² where it is small.", "The remaining notes are on the crystal's structure and ground state.", "The crystal lies 23 meV per atom above another structure of this formula, one from the Materials Project in space group P6_3/mmc."]}, "run_times": {"this_property": ["r²SCAN single point with electric field gradients, 2 runs (16 atoms, spin-polarised): 26 s (252 k-points) and 45 s (504 k-points) on 16 vCPUs (AMD EPYC)."]}}